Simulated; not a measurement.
{"formula": "Ti6SnSb", "space_group": "Pm-3", "property": "a calculation that gave no result", "of": {"calculation": "magnetocrystalline anisotropy", "settings": {"functional": "r2SCAN", "self-consistent": false}}, "method": {"name": "magnetocrystalline anisotropy, for the crystal as relaxed in r²SCAN", "program": "dft"}, "notes": ["The remaining notes are on the crystal's structure and ground state.", "r²SCAN can give a metal moments that are too large, or that the real one lacks, and can choose the wrong order."], "structure": {"cell": {"a": 5.25}, "sites": [["Ti", "6f", 0.2489, 0, 0.5], ["Sn", "1a", 0, 0, 0], ["Sb", "1b", 0.5, 0.5, 0.5]], "relaxed_in": "r²SCAN", "starting_structure": "a calculated one from the Open Quantum Materials Database"}, "ground_state": {"method": "r²SCAN", "program": "dft", "energy_above_hull_meV_per_atom": 4, "magnetic_order": "ferromagnetic"}, "notes_on_the_results": {"notes": ["No orbital moments are given, since the spins' response to spin–orbit coupling could not be solved. By its cubic symmetry the crystal has no anisotropy of second order."]}, "run_times": {"this_calculation": ["r²SCAN single point with force-theorem magnetic anisotropy, stopped by an error (8 atoms, 250 k-points, spin-polarised): 20 s on 16 vCPUs (AMD EPYC)."]}}